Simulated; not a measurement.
{"material": "amorphous Hf₄₀Ta₃₅Ba₂₅ oxide", "nominal_atomic_percent": {"Ba": 8.55, "Hf": 13.68, "O": 65.81, "Ta": 11.97}, "how_its_cells_were_made": "The learned potential PET-MAD-S 1.6 cooled 6 melts of about 101 atoms (starting temperature 4500 K) at 98 to 99 K/ps, with its pressure corrected to DFT's, to 45% of their starting temperature, and then to 300 K in a few ps. VASP, in r²SCAN+rVV10 without spin, then relaxed each glass's atoms and volume at 0 K. Springs kept the hot anions from pairing. So fast a quench leaves more disorder than a real glass has, and the composition may really crystallise or unmix.", "cells": 6, "density": {"method": "The volume that VASP's r²SCAN+rVV10 gave after the learned potential's quench.", "known_error": "It was 4% from the measured density (root mean square) in 45 oxide glasses and dense films.", "g_per_cm3": 7.63}, "thermal_conductivity": {"method": "Calculated by the harmonic theory of Allen and Feldman, in r²SCAN+rVV10 without spin, by our plane-wave PAW DFT code. That relaxed each cell's atoms again at its volume, to 0.003 eV/Å, and found its force constants by perturbation theory, at 500 eV and Γ. They were interpolated to 4×4×4 wavevectors, with the long-ranged forces of the Born charges. A mode's diffusivity sums its couplings to the others by the heat flux, and we gave that sum's delta function a Gaussian's standard deviation of 0.97 to 1 meV, which is four spacings of the lower half of the modes. The modes have Bose–Einstein statistics, and the structure is frozen at every temperature. Anharmonicity, the long free paths of sound waves, any electrons' heat and a film's interfaces are left out.", "known_error": "It usually reads low, and it failed its check on films. For about 55 bulk oxide glasses at room temperature, it gave a median 0.8 of the measured value, and 0.65 to 1.1 for eight in ten. About a quarter of those were measured as diffusivities, which we multiplied by our own heat capacities. For 19 oxide and nitride films the median was 0.8 too, but that range was 0.5 to 1.6, and it predicted the changes between one laboratory's films no better than assuming none. In–Zn and In–Ga–Zn oxides read 0.45 to 0.75, and no oxide of Hf or Zr could be checked. Other temperatures are nearly unchecked, and the cold values can be much lower still, as Si₃N₄'s was at 100 K.", "numerical_tests": "In tests on three to fourteen oxide cells each, other k-points, a higher cutoff or HSE06 moved the value at 300 K by under 2%. Twice the atoms moved Al₂O₃'s by 2%, and SiO₂'s by −1 ± 8%. VASP's force constants, with our own sum, agreed within 3% in two cells.", "cautions": ["Some of these results are doubtful; see the notes after them."], "at_300_k_w_per_m_k": 0.586, "its_standard_error_over_the_cells": 0.01, "by_cell_at_300_k_w_per_m_k": {"1": 0.593, "2": 0.627, "3": 0.574, "4": 0.616, "5": 0.565, "6": 0.538}, "thermal_diffusivity_at_300_k_mm2_per_s": 0.273, "by_temperature_w_per_m_k": {"100 K": 0.323, "150 K": 0.419, "200 K": 0.492, "250 K": 0.546, "300 K": 0.586, "400 K": 0.636, "500 K": 0.664, "600 K": 0.681}, "notes_on_the_results": {"cautions": ["In cell 4, some interpolated modes away from Γ are imaginary, and are left out."]}}, "minimum_thermal_conductivity": {"method": "Cahill and Pohl's formula, for comparison, with the speeds of sound from Voigt's averages of VASP's r²SCAN+rVV10 elastic constants. For those a learned potential proposed how the ions follow a strain.", "known_error": "For about 75 oxides and nitrides, the value at 300 K was a median 1.0 times the measured one, and 0.7 to 1.6 for eight in ten. Such cells' Young's moduli average about a fifth under the measured ones, so the speeds are probably a tenth low.", "longitudinal_and_transverse_speeds_km_per_s": [3.97, 2.07], "at_300_k_w_per_m_k": 0.7, "at_high_temperature_w_per_m_k": 0.75}, "thermodynamics": {"method": "Our harmonic sums over the same r²SCAN+rVV10 modes of our DFT code, at constant volume.", "known_error": "They weren't checked against measurements. They leave out anharmonicity, expansion, the glass transition and the configurational entropy.", "heat_capacity_j_per_g_k": {"100 K": 0.134, "150 K": 0.187, "200 K": 0.228, "250 K": 0.258, "300 K": 0.281, "400 K": 0.31, "500 K": 0.327, "600 K": 0.338}, "vibrational_entropy_at_300_k_j_per_k_and_mole_of_atoms": 22.9, "zero_point_energy_mev_per_atom": 64.5}, "vibrations": {"method": "Our sums over the same harmonic r²SCAN+rVV10 modes and Allen–Feldman diffusivities of our DFT code, with the cells pooled. A participation ratio is 1 where all atoms share a mode's energy equally.", "known_error": "They weren't checked against measurements. In four cells of various glasses, VASP's wavenumbers agreed within about 5 cm⁻¹ (root mean square). So small a cell describes the lowest band poorly, and overstates a localised mode's participation ratio.", "columns": ["per cent of the modes", "their mean diffusivity in mm²/s", "per cent of the conductivity at 300 K", "their mean participation ratio at Γ", "per cent of the infrared intensity at Γ, by the Born charges of every cell"], "by_wavenumber_per_cm": {"0 to 50": [3.8, 0.557, 10.1, 0.17, 0.3], "50 to 100": [11.5, 0.378, 20.4, 0.23, 1.1], "100 to 150": [10.7, 0.297, 14.7, 0.28, 2.4], "150 to 200": [9.0, 0.222, 9.0, 0.32, 2.9], "200 to 250": [7.7, 0.198, 6.6, 0.33, 4.3], "250 to 300": [6.7, 0.202, 5.6, 0.3, 8.3], "300 to 350": [6.2, 0.227, 5.5, 0.29, 11.4], "350 to 400": [6.4, 0.252, 5.9, 0.29, 11.0], "400 to 450": [6.2, 0.244, 5.2, 0.27, 9.8], "450 to 500": [5.6, 0.226, 4.0, 0.23, 8.7], "500 to 550": [4.8, 0.231, 3.2, 0.2, 9.6], "550 to 600": [4.2, 0.249, 2.8, 0.19, 7.1], "600 to 650": [4.1, 0.235, 2.3, 0.19, 6.5], "650 to 700": [3.1, 0.257, 1.7, 0.18, 5.6], "700 to 750": [2.9, 0.282, 1.5, 0.19, 4.9], "750 to 800": [2.6, 0.237, 1.0, 0.18, 2.9], "800 to 850": [2.0, 0.115, 0.3, 0.09, 1.5], "850 to 900": [1.8, 0.058, 0.1, 0.07, 1.1], "900 to 950": [0.5, 0.025, 0.0, 0.04, 0.4]}}, "dielectric_response": {"method": "Perturbation theory in r²SCAN+rVV10 by our DFT code, on a shifted 2×2×2 mesh, with the ions' part from the harmonic modes at Γ. One soft mode can dominate that part in a cell, so these are medians over every cell.", "known_error": "These weren't themselves checked against measurements. In 356 oxide cells both constants were a median 2% above those of a method in VASP, whose static constant erred by about 25% against measured oxides. That one was 1.6 to 1.8 times too high for five of nine films with much La or Zr, and only 0.4 to 0.6 of the four highest measured constants, those of Nb₂O₅, SrTa₂O₆, LaLuO₃ and a bismuth borate.", "electronic_dielectric_constant": 3.88, "static_dielectric_constant": 16.5, "mean_born_charges_e": {"Ba": 2.86, "Hf": 4.84, "O": -2.35, "Ta": 5.33}}, "run_times": ["r²SCAN+rVV10 relaxation, perturbation theory with a field and Allen–Feldman sums in our DFT code, 6 runs (99 to 102 atoms): 775 to 922 s each on 16 vCPUs (AMD EPYC)."]}